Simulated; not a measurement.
{"formula": "MgS", "space_group": "P6_3mc", "property": "relaxed structure and formation energy", "method": {"name": "r²SCAN", "program": "dft", "known_error": "On compounds other than oxides and halides in our tests, it missed measured formation enthalpies by 0.06 eV per atom and volumes by 1.6% on average. Its competing phases and elements may have used any of our builds. Put on one zero, their energies agreed within 0.13 meV per atom in nine of ten, but about one magnetic run in fifty ended in another state."}, "notes": ["A learned potential took the relaxation's first steps, and DFT finished it. No distortion of lower symmetry was looked for, except any that an order of spins or orbitals brings, so the crystal may be unstable against one.", "The hull is built from a list of measured and predicted phases of these elements, in the same method. Most of those were relaxed by a learned potential and then loosely by DFT, which in a few left the potential's cell as it was.", "A label such as Mg1 counts that element's sites, in the structure's order.", "The formation energy is relative to hcp Mg and orthorhombic S₈.", "The gap in r²SCAN is typically 20 to 30% too narrow, by our tests."], "values": {"formation_energy_eV_per_atom": -1.65, "energy_above_hull_meV_per_atom": 27, "cohesive_energy_eV_per_atom": 3.98, "band_gap_eV": 4.14, "gap_is_direct": true, "least_direct_gap_eV": 4.14, "density_g_per_cm3": 2.06, "volume_Å3_per_atom": 22.69, "magnetic_order": "none", "dimensions_of_bonding": 3, "is_polar": true, "nearest_neighbours_Å": {"Mg–S": 2.45}, "neighbours": {"Mg1": "4 S (3 at 2.45 and 1 at 2.46 Å) [MgS₄ tetrahedron]", "Mg2": "4 S at 2.45 Å [MgS₄ tetrahedron]", "S1": "4 Mg (3 at 2.45 and 1 at 2.46 Å)", "S2": "4 Mg at 2.45 Å"}, "shortest_distances_of_other_pairs_Å": {"Mg–Mg": 3.98}, "lowest_mixture_of_other_formulas": [{"formula": "MgS2", "space_group": "Pa-3", "share_of_atoms": 0.75, "formation_energy_eV_per_atom": -1.113, "structure_is_by_analogy": true}, {"formula": "Mg", "share_of_atoms": 0.25}], "energy_above_that_mixture_meV_per_atom": -815}, "measured": ["Measured on MgS (Fm-3m): cohesive energy 185 kcal/mol (six-coordinate structure).", "Measured on MgS (Fm-3m): cohesive energy 185 kcal/mol, or 4.01 eV per atom (298 K).", "Measured on MgS (Fm-3m): cohesive energy 739 kJ/mol, or 3.83 eV per atom (heats of formation).", "Measured on MgS (Fm-3m): density 2.68 g/cm³ (pycnometry).", "Measured on MgS (Fm-3m): density 2.66 g/cm³ (calculated from X-ray cell).", "Measured on MgS (cubic, Fm-3m): density 2.68 g/cm³ (theoretical density).", "Measured on MgS (Fm-3m): formation enthalpy -1.83 eV/atom (298 K).", "Measured on MgS (Fm-3m): formation enthalpy -84.39 kcal/mol (298 K).", "Measured on MgS (Fm-3m): formation enthalpy -346 kJ/mol, or -1.793 eV/atom (298.15 K).", "Measured on MgS (Fm-3m): volume 17.61 Å³/atom (diffraction)."], "structure": {"cell": {"a": 4.015, "c": 13.002}, "sites": [["Mg", "2a", 0, 0, 0], ["Mg", "2b", "1/3", "2/3", 0.2491], ["S", "2a", 0, 0, 0.311], ["S", "2b", "1/3", "2/3", 0.0607]], "relaxed_in": "r²SCAN", "before_relaxation": {"source": "a calculated one from the Alexandria database", "space_group": "P6_3mc", "cell": {"a": 4.042, "c": 13.066}, "sites": [["Mg", "2a", 0, 0, 0], ["Mg", "2b", "1/3", "2/3", 0.2492], ["S", "2a", 0, 0, 0.3107], ["S", "2b", "1/3", "2/3", 0.0604]]}}, "notes_on_the_results": {"notes": ["Through its 4 S, each Mg shares corners with 12 Mg (Mg–S–Mg 109 to 110°).", "The crystal lies 27 meV per atom above another structure of this formula, a measured one (COD 9008672) in space group Fm-3m. That structure has a formation energy of −1.677 eV per atom and 17.7 Å³ per atom, and is listed with 2 atoms in its primitive cell. On its own mesh of k-points, that structure's gap is 3.5 eV in r²SCAN.", "No moments survive from a start with parallel spins.", "The band gap is direct, at Γ."]}, "run_times": {"relaxation_and_ground_state": ["The learned potential PET-MAD, first guess at the structure, which DFT may not use (8 atoms): 12 s on 4 vCPUs (AMD EPYC).", "r²SCAN single point, 2 runs (8 atoms): 8 s (243 k-points) and 9 s (72 k-points, spin-polarised) on 4 vCPUs (AMD EPYC).", "r²SCAN relaxation (8 atoms, 72 k-points, 4 steps): 9 s on 4 vCPUs (AMD EPYC).", "r²SCAN single point with band energies, 2 runs (8 atoms, 72 k-points): 7 s (bands at 3 k-points) and 12 s (bands at 48 k-points) on 4 vCPUs (AMD EPYC).", "Together these used 3.8 vCPU-minutes."]}}